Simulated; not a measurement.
{"formula": "Rb3V2Cl9", "space_group": "P6_3/mmc", "property": "magnetic ground state among collinear orders", "method": {"name": "r²SCAN+U+rVV10 (U = 1 eV on V)", "program": "dft", "known_error": "On oxides and halides with a U in our tests, it told rightly whether a magnet has a net moment or is an antiferromagnet in 158 of 184, missed measured ordered moments by 0.3 μB on average, and gave an order to 10 of 11 that really have none. Its competing phases and elements may have used any of our builds. Put on one zero, their energies agreed within 0.13 meV per atom in nine of ten, but about one magnetic run in fifty ended in another state."}, "notes": ["The moments are spins alone, and a site's is that within a sphere whose radius is about 0.4 of its atom's shortest bond.", "In our tests on five chlorides and bromides, the gap in r²SCAN with a U was up to 1.5 eV too narrow."], "caution": "Some of these results are doubtful; see the notes after them.", "structure": {"cell": {"a": 6.968, "c": 17.472}, "sites": [["Rb", "2b", 0, 0, 0.25], ["Rb", "4f", "1/3", "2/3", 0.0755], ["V", "4f", "1/3", "2/3", 0.6564], ["Cl", "6h", 0.51, 0.02, 0.25], ["Cl", "12k", 0.1705, 0.341, 0.5883]], "relaxed_in": "r²SCAN+U+rVV10 (U = 1 eV on V)", "starting_structure": "a guess, made by putting other elements into another crystal's structure, and relaxing or resizing it with learned potentials"}, "values": {"magnetic_order": "ferromagnetic", "kind_of_order_is_decided_in_this_method": false, "net_moment_μB_per_formula_unit": 4.0, "magnetisation_T": 0.13, "site_moments_μB": {"V": 1.71}, "list_of_orders": [{"order": "spins opposed in none of the V–V pairs at 3.27 Å and 1/3 at 6.79 Å", "energy_meV_per_magnetic_atom": -0.2}, {"order": "spins opposed in none of the V–V pairs at 3.27 Å and 2/3 at 6.79 Å", "energy_meV_per_magnetic_atom": -0.1}, {"order": "parallel spins", "energy_meV_per_magnetic_atom": 0}, {"order": "spins opposed in all of the V–V pairs at 3.27 Å and 1/3 at 6.79 Å", "energy_meV_per_magnetic_atom": 0.1}]}, "ground_state": {"method": "r²SCAN+U+rVV10", "program": "dft", "energy_above_hull_meV_per_atom": 0}, "notes_on_the_results": {"notes": ["By their coarse meshes of k-points, the list's energies can be several meV off.", "The lowest orders that were compared lie within 1 meV per magnetic atom of each other, so in this method the crystal would order only below about 10 K, if at all, unless other pairs of spins couple more strongly.", "The magnetic order is undecided, since the lowest states are too close to rank with confidence. One of them has opposed spins and no net moment, and the values are for another.", "No state is clearly lower than this one, of those found from 11 collinear starts. The list's distances and energies, per V, are from rougher runs with fewer k-points, on the structure relaxed from parallel spins. With the full k-points, and relaxed only where that promised a gain, the best other state lies 0.2 meV per V lower. That is so slight that parallel spins are shown by convention. The gap depends on the order: in r²SCAN+U+rVV10 and on the same k-points, another state, with opposed spins and no net moment, has a gap that is 0.20 eV wider. In the rougher runs, an opposed order at +0.1 meV per V has a gap in r²SCAN+U+rVV10 that is 0.40 eV wider than parallel spins'. The list leaves out further states, from +0.2 up.", "The electrons with a U may settle in several states, and this is the lowest that a search found in this cell."]}}